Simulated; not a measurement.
{"formula": "GaBr2F", "space_group": "Pnna", "property": "electric field gradients and quadrupole couplings", "method": {"name": "r²SCAN+rVV10", "program": "dft", "known_error": "In our tests on 74 crystals, 83 quadrupole couplings of various elements lay typically 10% from the measured ones, and within 25% four times in five, though small ones can be far off."}, "notes": ["The gradients are for atoms at rest. Vzz is the tensor's principal value of largest size. A coupling is the size of eQVzz/h, for the isotope's tabulated quadrupole moment Q (Stone, IAEA, INDC(NDS)-0833, 2021).", "The remaining notes are on the crystal's structure and ground state.", "The gap of a halide in r²SCAN+rVV10 is typically 25 to 35% too narrow, by our tests."], "values": {"sites": {"Ga": {"Vzz_1e21_V_per_m2": -11.0, "asymmetry": 0.76, "isotope": "69Ga", "quadrupole_coupling_size_MHz": 45.4, "highest_NQR_line_MHz": 24.8}, "Br": {"Vzz_1e21_V_per_m2": 48.7, "asymmetry": 0.05, "Vzz_axis": "towards a neighbouring Ga", "isotope": "79Br", "quadrupole_coupling_size_MHz": 364, "highest_NQR_line_MHz": 182}, "F": {"Vzz_1e21_V_per_m2": 13.8, "asymmetry": 0.34}}}, "structure": {"cell": {"a": 6.467, "b": 4.517, "c": 15.566}, "sites": [["Ga", "4c", 0.25, 0, 0.1648], ["Br", "8e", -0.0108, 0.2503, 0.1027], ["F", "4d", 0.3637, 0.25, 0.25]], "relaxed_in": "r²SCAN+rVV10", "starting_structure": "a calculated one from the Alexandria database"}, "ground_state": {"method": "r²SCAN+rVV10", "program": "dft", "energy_above_hull_meV_per_atom": 60, "magnetic_order": "none"}, "notes_on_the_results": {"notes": ["Among the atoms of Br, Vzz lies along 4 different directions.", "By Löwdin's projections, Br's p orbital along the axis of Vzz holds 1.50 electrons, and the two across it 1.90 each on average. These counts move charge from anions to cations, so they compare only between sites with like neighbours, and to about 0.03 electron. In our tests such counts followed large changes of a gradient, but not always those of about 10%."]}, "run_times": {"this_property": ["r²SCAN+rVV10 single point with electric field gradients (16 atoms, 84 k-points): 10 s on 16 vCPUs (Intel Xeon).", "r²SCAN+rVV10 single point (16 atoms, 84 k-points): 12 s on 16 vCPUs (Intel Xeon).", "Together these used 5.9 vCPU-minutes."]}}